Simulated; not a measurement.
{"fragment": "SiH3SiHSiH3", "formula": "Si3H7", "covered_by": "iPr-dad*, 1 in the cell, or 0.6 a nm²", "abbreviations": {"iPr-dad": "1,4-diisopropyl-1,4-diazabutadiene, C8H16N2"}, "face": "CoSi(100)", "about": "Part of a network of reactions for the thermal atomic layer deposition of CoSi on itself. The slab was cut from the crystal at rev-vdW-DF2's lattice (a = 4.419 Å), and is 7.5 Å thick, with its lowest 50% of atoms held and Co and Si outermost. In rev-vdW-DF2 it had the lowest surface energy, by only 1 to 3%, of 29 endings of 6 low-index faces that aren't polar, each in its smallest cell, at chemical potentials midway between those of the film's equilibria with its two neighbouring solids. In rev-vdW-DF2's tests of this slab with Cl, CO and an adatom, a finer k-mesh than the energies' moved an energy of adsorption by up to 0.008 eV (0.5%), a wider cell (where the site was the same) by 0.005 eV (0.3%), and more held layers by 0.01 eV (0.7%), where the percentages are of those energies' mean size. The clean slab has no moment in rev-vdW-DF2, but r²SCAN+rVV10 has a magnetic state that is 20 meV an atom lower, which isn't used.", "method": "Plane-wave PAW DFT in our DFT code. rev-vdW-DF2 made the structures and vibrations, from starts that learned potentials proposed, and r²SCAN+rVV10, optB88-vdW and RPBE are single points on those structures. optB88-vdW is close kin to rev-vdW-DF2, so their agreement shows little. RPBE has no dispersion, so it binds large fragments too weakly, to the slab and to each other. A star marks what is adsorbed. Energies are electronic, with no zero-point energy unless they say so. PET-MAD ran with D3 dispersion. The slab is Co64Si64, with its lowest 64 atoms held, in a cell of 1.56 nm² by 25 Å, with a dipole correction. Its k-mesh is 2×2 shifted for structures and 2×2 shifted for energies, which are extrapolated from a Gaussian smearing of 0.2 eV. Each energy had a search for lower electronic states. rev-vdW-DF2's also tested for a magnet, and the other methods have spin only where it found one. In a bond or a structure the slab's atoms are marked (s) and the layer's (l), and z is from the slab's highest atom under the layer alone. Atoms count as bonded within 1.22 times the sum of their covalent radii plus 0.1 Å, and hollows of different stacking aren't told apart. Wavenumbers are with the slab held still, so by the reduced mass the stretch of a bond to one of its atoms is too low, by up to about half where that atom is much the lighter. The layer is held still too, so the stretch of a heavy atom's bond to one of its light atoms can be several times too low. The layer's copies are spectators, and whatever the equation names is added to them. Every structure has that same count, which stay whole on the slab but are arranged anew, and its energy is taken against the layer alone, as its own search arranged it, which needn't be the lowest way. What is added can squeeze the spectators into the rest of a small cell, which can cost more than on a wide face at this coverage. Only a metal atom that is added, bare or in a complex, may bond to spectators, and not if one of its ligands is their like. Any other bond to one counts as another species, and so as another step. Whether such a layer would form, or last at a process's temperature, isn't tested here.", "the_layer_alone_in_rev-vdW-DF2": {"copies_by_their_bonds": {"C to 1 Co; C to 1 Co and 1 Si; N to 1 Co and 1 Si; N to 1 Si": 1}}, "known_errors": ["Against 9 binding energies of H, O and small molecules on Ru, Rh and Ir, derived from measurements, the mean absolute error was 0.33 eV (29% of the mean size) in rev-vdW-DF2, 0.49 (43%) in r²SCAN+rVV10, 0.33 (29%) in optB88-vdW and 0.29 (25%) in RPBE. In rev-vdW-DF2, all of them were too strong. RPBE's error is mostly that of NH₃ and two alkanes, which it binds too weakly or not at all. In rev-vdW-DF2, 7 differences between them of over 0.2 eV (0.61 on average) were 25% off, and 100% had the right sign. So rev-vdW-DF2 missed our pass mark (0.2 eV and 25%, with differences under 50% off and 85% right in sign). Trends between faces are barely tested. No measured case had a halogen, a precursor or a large ligand, or was on Mo or a compound.", "That check is of clean faces. Among spectators only two values were checked, water's binding among O on Ru and CO's barrier to burning among O on Rh (with 0.44 of a layer, against the measured 0.5), and the mean absolute error was 0.18 eV (20% of the mean size) in rev-vdW-DF2, 0.33 (37%) in r²SCAN+rVV10, 0.18 (21%) in optB88-vdW and 0.27 (30%) in RPBE. These are too few for a pass.", "A lower arrangement may exist. A fragment that is no step's reactant has seldom had such a start.", "Of 161 random states and tops on covered faces, a search twice as long from another seed found one lower by over 0.1 eV for 29 (18%), by 1.12 eV at most, and only a higher one for 25. It found one for 1 of the 2 that had none.", "In 14 random cases with no spin in the narrower cells, VASP's r²SCAN+rVV10 gave the saddles' heights over their two ends within 0.008 eV of this program's on average (1.0% of their mean size), and 0.04 eV at worst."], "search": "The learned potential PET-MAD relaxed 72 starts, and then 32 changes to the lowest. Some were set aside, as it broke up (7 starts). Another learned potential relaxed the lowest again. DFT relaxed 3 of the proposed structures.", "reaction": "3 SiH4(g) → SiH3SiHSiH3* + 2.5 H2(g)", "its_energy_eV": {"covered": {"rev-vdW-DF2": -3.62, "r²SCAN+rVV10": -4.07, "optB88-vdW": -3.2, "RPBE": -1.97, "range": "2.10 eV, 65% of their mean size (0.87 eV without RPBE)", "signs": "agree"}, "clean": {"rev-vdW-DF2": -3.5, "r²SCAN+rVV10": -3.95, "optB88-vdW": -3.07, "RPBE": -2.16}}, "rise_from_the_clean_face_eV": {"rev-vdW-DF2": -0.13, "r²SCAN+rVV10": -0.12, "optB88-vdW": -0.13, "RPBE": 0.2, "range": "0.33 eV, 228% of their mean size (0.01 eV without RPBE)", "signs": "differ, but only by RPBE's"}, "in_rev-vdW-DF2": {"bonded": "Si to 1 Co and 1 Si; H to 1 Co (×3); Si to 2 Co and 3 Si; Si to 1 Co", "bonded_on_the_clean_face": "Si to 1 Co and 1 Si; H to 1 Co (×3); Si to 2 Co and 3 Si; Si to 1 Co", "bonds_to_the_slab_Å": {"Si1–Co(s)": [2.29], "Si1–Si(s)": [2.67], "H2–Co(s)": [1.53], "Si5–Co(s)": [2.29, 2.38], "Si5–Si(s)": [2.75, 2.82, 2.83], "H6–Co(s)": [1.55], "Si7–Co(s)": [2.31], "H9–Co(s)": [1.54]}, "own_bonds_Å": {"Si1–H2": 1.81, "Si1–H3": 1.5, "Si1–H4": 1.5, "Si1–Si5": 2.44, "Si5–H6": 1.88, "Si5–Si7": 2.37, "Si7–H8": 1.5, "Si7–H9": 1.84, "Si7–H10": 1.5}, "bader_charge_e": -0.06, "bader_charges_e": {"Si1": 1.6, "Si5": 0.25, "Si7": 1.61}, "work_function_eV": {"the_layer_alone": 3.91, "with_it": 4.06}, "wavenumbers_cm-1": "98 139 146 194 209 235 276 351 392 407 421 437 470 504 531 581 625 652 655 712 846 895 910 1695 1750 1771 2070 2080 2086 2142", "moment_of_the_cell_μB": {"the_layer_alone": 0.19, "with_it": 0}, "to_the_nearest_spectators_Å": ["H4–H(l) 1.97"], "structure_Å": "Si1 0.00 0.00 2.03; H2 0.58 1.62 1.45; H3 1.17 -0.24 2.94; H4 -1.08 0.50 2.93; Si5 -0.92 -2.15 1.35; H6 -2.77 -1.89 1.57; Si7 -0.08 -4.22 2.15; H8 -1.00 -4.88 3.15; H9 0.40 -5.84 1.40; H10 1.21 -3.95 2.88; Si(s) 1.25 -1.06 -0.08; Co(s) 0.24 1.11 0.04; Co(s) -0.37 -2.62 -0.91; Si(s) -1.41 -0.33 -0.76; Si(s) -1.98 -4.21 -0.13; Co(s) -2.78 -2.03 0.02; Co(s) 0.16 -5.14 0.04; H(l) -1.77 1.95 4.08"}, "notes": ["Some of the clean face's values are from a cell of another width."], "notes_on_the_results": {"doubts": ["The layer alone has a moment, but r²SCAN+rVV10 would make the whole slab a magnet. So that method ran without spin, and its energy includes rev-vdW-DF2's change with spin, of -0.00 eV."]}, "run_times": ["a search for a fragment's layers with the learned potential PET-MAD (284 atoms): 8,229 s on 16 vCPUs (AMD EPYC).", "anneals by molecular dynamics, and relaxations with a learned potential, and not DFT (154 atoms): 117 s on one shared H100.", "relaxations with a learned potential, and not DFT, 2 runs (154 to 164 atoms): 2 to 3 s each on one shared H100.", "rev-vdW-DF2 relaxation of a slab in our DFT code, 8 runs (154 to 164 atoms): 209 to 691 s each on 16 vCPUs (AMD EPYC, Intel Xeon).", "rev-vdW-DF2 single point on a slab in our DFT code, with a search for lower electronic states, 4 runs (154 to 164 atoms): 78 to 3,207 s each on 16 vCPUs (AMD EPYC, Intel Xeon).", "a search for a fragment's poses with the learned potential PET-MAD (138 atoms): 838 s on 16 vCPUs (AMD EPYC).", "a search for a fragment's poses among spectators with the learned potential PET-MAD (164 atoms): 1,064 s on 16 vCPUs (AMD EPYC).", "r²SCAN+rVV10 single point on a slab in our DFT code, with a search for lower electronic states, 2 runs (154 to 164 atoms): 317 to 349 s each on 16 vCPUs (Intel Xeon).", "optB88-vdW single point on a slab in our DFT code, with a search for lower electronic states, 2 runs (154 to 164 atoms): 71 to 1,054 s each on 16 vCPUs (AMD EPYC, Intel Xeon).", "RPBE single point on a slab in our DFT code, with a search for lower electronic states, 2 runs (154 to 164 atoms): 43 to 1,480 s each on 16 vCPUs (AMD EPYC, Intel Xeon).", "rev-vdW-DF2 force constants of an adsorbate by finite differences in our DFT code, 2 runs (164 atoms): 666 to 1,246 s each on 16 vCPUs (AMD EPYC, Intel Xeon)."]}